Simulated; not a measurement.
{"formula": "Bi2TeO6", "space_group": "P2_1/c", "property": "point defect", "of": {"defect": "O vacancy", "site": ["O", "4e", 0.1354, 0.0913, 0.2248]}, "method": {"name": "HSE06 supercell at one k-point, with the atoms held where r²SCAN left them after a search in PBEsol, and corrected for its size", "program": "VASP 6.6.1, with our DFT code for the band gap and the permittivities, and pydefect 0.10.1 for the correction", "known_error": "Seven anion vacancies' levels were 0.5 eV from measured ones on average."}, "notes": ["Only the nearest neighbours are listed, so longer bonds may be left out.", "In such a compound of Bi, HSE06's gap may be too wide as well as too narrow, and the levels' depths err with it.", "The remaining notes are on the crystal's structure and ground state.", "With spin–orbit coupling a gap in r²SCAN is usually too narrow, so it needn't be nearer the real one than the gap without."], "caution": "Some of these results are doubtful; see the notes after them.", "values": {"host_band_gap_eV": 4.92, "stable_charges": [2, 0], "further_charges_may_be_stable": true, "transition_levels": [{"charges": "+2/0", "above_valence_band_eV": 2.16, "below_conduction_band_eV": 2.75}]}, "structure": {"cell": {"a": 5.453, "b": 6.813, "c": 9.426, "beta": 123.48}, "sites": [["Bi", "4e", 0.2901, 0.1055, 0.7693], ["Te", "2a", 0, 0, 0], ["O", "4e", 0.1354, 0.0913, 0.2248], ["O", "4e", 0.2648, 0.7799, 0.0977], ["O", "4e", 0.3117, 0.1455, 0.0067]], "relaxed_in": "r²SCAN", "starting_structure": "a calculated one from the Open Quantum Materials Database"}, "ground_state": {"method": "r²SCAN", "program": "our DFT code", "energy_above_hull_meV_per_atom": 27, "magnetic_order": "none"}, "notes_on_the_results": {"notes": ["Charges from +2 to 0 were calculated, in a supercell of 72 atoms whose images lie 10.9 Å apart. There, at one mean-value k-point, away from Γ, VASP relaxed ten defect structures with PBEsol, and then, with r²SCAN, the best at each charge that the defect held. A relaxation stops, often at its first step in the second functional, once it is predicted to gain under 4 meV more in the first or 8 meV in the second, and that gain is counted. One that runs out of steps may have up to 50 meV left. The size correction (after Kumagai and Oba) uses a static permittivity of 11.3 to 17.4 by axis. Of three sites it is on the one that is lowest at a charge of +2, by 0.04 and 0.47 eV in PBEsol. Its other charges were started only there, and on another site its levels may differ.", "VASP then ran HSE06 on three of the defect's structures and on the perfect cell, with the atoms held. Those are the states that were stable in r²SCAN or might become so, and the hybrid hasn't tested any other charge. The valence-band top is the perfect cell's highest level, moved by r²SCAN's step from its k-point to the true top, and the gap of 4.9 eV is HSE06's by our DFT code. These values leave out spin–orbit coupling, which narrows the ground state's gap by 0.40 eV.", "As the Fermi level rises through the gap, the defect's charge goes from +2 to 0. (+2/0) lies 2.16 eV above the valence-band top and 2.75 eV below the conduction-band bottom. It takes more than one electron at once (negative U), and there the charge +1 lies 0.15 eV higher. No negative state was found to be stable in the gap.", "Counting from the valence-band top, the study from r²SCAN's energies, in the same gap, has (+2/0) at 2.18 eV.", "At a charge of +2, one O atom nearby moves 1.4 Å, to lie between two empty sites, and then has 1 Te at 1.86 Å. At a charge of 0, its nearest Te (at first 1.92 Å away) moves about 0.25 Å inwards, and its nearest Bi (at first 2.18 Å away) moves about 0.4 Å outwards.", "No run was made at a negative charge, since the search stops where PBEsol shows no level of the defect's own for more electrons, so such a state isn't ruled out.", "The remaining notes are on the crystal's structure and ground state.", "The crystal's relaxation moved far from the starting structure.", "The crystal lies 27 meV per atom above another structure of this formula, one from our own calculations in space group P2_1/c too but with its atoms arranged differently.", "Another structure of this formula, one from the Materials Project in space group Cmce, lies 19 meV per atom below the crystal.", "Without spin–orbit coupling, a wide gap in r²SCAN of an oxide of Bi is typically within about 10% of the measured edge of absorption."]}, "run_times": {"this_property": ["Our DFT code, r²SCAN single point (18 atoms, 36 k-points): 10 s on 4 vCPUs (AMD EPYC).", "Our DFT code, HSE06 single point with band energies (18 atoms, 24 k-points, bands at 3 k-points): 87 s on 16 vCPUs (AMD EPYC).", "Our DFT code, r²SCAN single point with band energies (18 atoms, 72 k-points, bands at 4 k-points): 21 s on 4 vCPUs (AMD EPYC).", "Our DFT code, r²SCAN DFPT Γ-point phonons, permittivity and Born charges with their ground state (18 atoms, 36 k-points, further k-points of its own for the field's response): 46 s on 16 vCPUs (AMD EPYC).", "pydefect, finite-size charge corrections, 10 runs: 2 to 3 s each on 4 vCPUs, summing to 23 s.", "Its runs, timed or not, include those on the perfect crystal, and the semilocal search for the defect's structures."]}}